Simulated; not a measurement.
{"formula": "YSc2Cu4Si4", "space_group": "Immm", "property": "electric field gradients and quadrupole couplings", "method": {"name": "r²SCAN", "program": "dft", "known_error": "In our tests on 74 crystals, 83 quadrupole couplings of various elements lay typically 10% from the measured ones, and within 25% four times in five, though small ones can be far off."}, "notes": ["The gradients are for atoms at rest. Vzz is the tensor's principal value of largest size. A coupling is the size of eQVzz/h, for the isotope's tabulated quadrupole moment Q (Stone, IAEA, INDC(NDS)-0833, 2021). A site's number counts its element's sites in the structure's order."], "caution": "Some of these results are doubtful; see the notes after them.", "values": {"sites": {"Y": {"Vzz_1e21_V_per_m2": 3.15, "asymmetry": 0.05}, "Sc": {"Vzz_1e21_V_per_m2": 1.69, "asymmetry": 0.3, "isotope": "45Sc", "quadrupole_coupling_size_MHz": 9.0, "highest_NQR_line_MHz": 1.91}, "Cu": {"Vzz_1e21_V_per_m2": -1.38, "asymmetry": 0.71, "Vzz_axis": "at 49° to its shortest bond (to Si)", "isotope": "63Cu", "quadrupole_coupling_size_MHz": 7.35, "highest_NQR_line_MHz": 3.98}, "Si1": {"Vzz_1e21_V_per_m2": 1.26, "asymmetry": 0.96}, "Si2": {"Vzz_1e21_V_per_m2": 2.78, "asymmetry": 0.69}}}, "structure": {"cell": {"a": 3.963, "b": 6.52, "c": 13.171}, "sites": [["Y", "2a", 0, 0, 0], ["Sc", "4j", 0.5, 0, 0.3734], ["Cu", "8l", 0, 0.3067, 0.3278], ["Si", "4h", 0, 0.1804, 0.5], ["Si", "4i", 0, 0, 0.2209]], "relaxed_in": "r²SCAN", "starting_structure": "a calculated one from the Open Quantum Materials Database"}, "ground_state": {"method": "r²SCAN", "program": "dft", "energy_above_hull_meV_per_atom": 0, "magnetic_order": "none"}, "notes_on_the_results": {"notes": ["By Löwdin's projections, Cu's d orbitals hold 9.69 electrons, and dxy + dx²−y² − (dxz + dyz)/2 − dz² is +0.02, with z along the axis of Vzz. These counts move charge from anions to cations, so they compare only between sites with like neighbours, and to about 0.03 electron. A positive imbalance makes Vzz more positive, but uneven p orbitals, which aren't counted, often outweigh it.", "At Y, Sc, Si1 and Si2, a coarser mesh of k-points may change the gradient by up to a quarter, or by 0.04 × 10²¹ V/m² where it is small.", "Where the asymmetry is near 1, Vzz's sign and axis say little."]}, "run_times": {"this_property": ["r²SCAN single point with electric field gradients (11 atoms, 1,080 k-points): 16 s on 16 vCPUs (AMD EPYC).", "r²SCAN single point with electric field gradients (11 atoms, 540 k-points): 25 s on 4 vCPUs (AMD EPYC).", "r²SCAN single point (11 atoms, 540 k-points): 36 s on 4 vCPUs (AMD EPYC).", "Together these used 8.3 vCPU-minutes."]}}